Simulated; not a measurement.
{"formula": "Nb4GaC3", "space_group": "P6_3/mmc", "property": "surface energy and work function", "of": {"face": "(1 0 -1 0)", "termination": "Ga (out of Nb2GaC2), with 2 Nb (out of Nb4C2) at 0.91 Å, 2 C (out of Nb2GaC2) at 1.82 Å, Nb2Ga (out of Nb2GaC2) at 2.73 Å, Nb2C2 (out of Nb4C2) at 3.64 Å, Nb2C2 (out of Nb2GaC2) at 4.55 Å and Nb2GaC2 at 5.46 Å beneath it as cut"}, "method": {"name": "r²SCAN on a slab", "program": "dft", "known_error": "In our r²SCAN tests, work functions were 0.2 eV too low on average and up to 0.7 (37 faces of 16 crystals), and five elements' mean surface energies within 21% of measurement; compounds' are untested."}, "notes": ["The surface stress is rough: in our test on one face of a metal, it went from 0.8 to 1.9 N/m with the mesh and the thickness.", "The cut isn't flat, but goes round some atoms.", "The cut breaks 37.1 Nb–Nb (3.06 to 3.24 Å), 15.9 Nb–C (2.17 to 2.26 Å), 5.3 Ga–Ga (3.15 Å) and 5.3 Nb–Ga (2.85 Å) bonds per nm², for the two new faces together.", "The slab is bare and stoichiometric. A learned potential (PET-OMat) chose its cut and starting positions, from which r²SCAN relaxed it, with its middle held. A reconstruction may have been missed, and no other thickness was tried."], "structure": {"cell": {"a": 3.153, "c": 23.933}, "sites": [["Nb", "4e", 0, 0, 0.1586], ["Nb", "4f", "1/3", "2/3", 0.0559], ["Ga", "2c", "1/3", "2/3", 0.25], ["C", "2a", 0, 0, 0], ["C", "4f", "1/3", "2/3", 0.6096]], "relaxed_in": "r²SCAN", "starting_structure": "a calculated one, made by putting other elements into a structure from the Materials Project or the Crystallography Open Database and relaxing it with the learned potential PET-OMat", "slab": {"atoms": 64, "thickness_A": 10.9, "surface_cell": {"a": 3.15, "b": 23.93, "gamma": 90.0}}}, "values": {"surface_energy_J_per_m2": 2.21, "work_function_eV": 3.82, "tensile_surface_stress_averaged_over_directions_N_per_m": 3.8, "outer_atoms_move_out_from_slab_middle_A": {"Ga": -0.15}}, "ground_state": {"method": "r²SCAN", "program": "dft", "energy_above_hull_meV_per_atom": 0, "magnetic_order": "none"}, "run_times": {"this_property": ["The learned potential PET-OMat, first guess at the structure, which DFT may not use (16 atoms): 11 s on 4 vCPUs (AMD EPYC).", "The learned potential PET-OMat, screening and relaxations of candidate slabs, 4 runs: from 35 s (at most 112 atoms, 1 face) to 4.1 min (at most 112 atoms, 12 faces) on 16 vCPUs (AMD EPYC), summing to 7.9 min.", "r²SCAN relaxation in a fixed cell, 2 runs (64 atoms, 24 k-points, cell with vacuum): 92 s (6 steps) and 3.4 min (7 steps) on 16 vCPUs (AMD EPYC).", "r²SCAN relaxation in a fixed cell (16 atoms, 144 k-points, cell with vacuum, 4 steps): 21 s on 4 vCPUs (AMD EPYC 9R45).", "r²SCAN single point, 5 runs: from 19 s (16 atoms, 972 k-points) to 4.3 min (64 atoms, 54 k-points, cell with vacuum) on 4 vCPUs, summing to 9.8 min.", "r²SCAN single point (64 atoms, 54 k-points, cell with vacuum): 3.6 min on 16 vCPUs (AMD EPYC).", "Together these used 5.1 vCPU-hours.", "These runs were for 3 cuts of its faces together."]}}